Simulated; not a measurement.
{"formula": "CrCo2Zn2", "space_group": "I4/mmm", "property": "orbital make-up of the electronic states", "method": {"name": "r²SCAN, with Löwdin's projections of the states", "program": "our DFT code", "known_error": "In our tests on 61 crystals, our DFT code and VASP agreed within 0.05 eV on a centre and 1 point on a share nine times in ten, but another choice of orbitals often changes a share by 10 to 60% of itself, and typically moves a centre by 0.1 eV, or by 0.3 for an early metal's d and 0.7 for a metal's p."}, "notes": ["Our DFT code projects the states on free atoms' orbitals, made orthogonal by Löwdin's method, and our own script averages over energy, so counts and shares are approximate.", "A shell's centre is the mean energy of the middle 80% of its filled states, over all its element's atoms, and its marks are the means around their 10% and 90% points. Its count includes its share of the bonds, so a formally empty shell has one too.", "In our tests against measurement (in arXiv:1505.05245 and arXiv:2007.11150), r²SCAN put the d states of Zn and Cd 1.6 to 3.2 eV too high.", "Energies are from the Fermi level, and states are counted down to −12 eV, or −17 for Cr 3d and Zn 3d. A shell may have gaps between its marks, so its centre is a mean and needn't be a level. Weight in a distant band can pull a mark far out, and the centre too.", "Densities of states are of both spins, and are converged to about 5%, except beside narrow peaks and in dips. Those at the Fermi level are averaged over about 0.1 eV, so beside a steep edge they take in its tail.", "The rest of the states lies in shells that aren't named, such as most elements' outer s, or in no orbital, as between the atoms. Most metals' empty p shells aren't projected on, so their neighbours' counts and shares take in part of that weight.", "The remaining notes are on the crystal's structure and ground state.", "r²SCAN puts the magnetic metals Cr, Fe and Co too low in energy beside many of their compounds, so one that has been made can seem unstable, most of all where that element is among its competing phases.", "r²SCAN can give a metal moments that are too large, or that the real one lacks, and can choose the wrong order."], "structure": {"cell": {"a": 2.872, "c": 14.521}, "sites": [["Cr", "2a", 0, 0, 0], ["Co", "4e", 0, 0, 0.4075], ["Zn", "4e", 0, 0, 0.1916]], "relaxed_in": "r²SCAN", "starting_structure": "a calculated one from the Alexandria database"}, "values": {"filled_shells": {"Cr 3d": {"electrons_per_atom": 5.3, "centre_eV": -2.08, "lower_mark_eV": -4.2, "upper_mark_eV": -0.4}, "Co 3d": {"electrons_per_atom": 7.9, "centre_eV": -2.11, "lower_mark_eV": -3.9, "upper_mark_eV": -0.7}, "Zn 3d": {"electrons_per_atom": 10.0, "centre_eV": -7.59, "lower_mark_eV": -8.2, "upper_mark_eV": -7.0}}, "states_at_the_fermi_level_per_eV_per_atom": 0.4, "mean_states_per_eV_per_atom_in_ranges_from_the_fermi_level": {"−1.5 to 0 eV": 1.1, "−0.3 to 0 eV": 0.51, "0 to 0.3 eV": 0.43, "0 to 1.5 eV": 0.54}, "shares_at_the_fermi_level_percent": {"Cr 3d": 41, "Co 3d": 38, "Zn 3d": 1, "the rest": 20}, "states_at_the_fermi_level_per_eV_per_atom_of_its_element": {"Cr 3d": 0.84, "Co 3d": 0.38, "Zn 3d": 0.01}}, "ground_state": {"method": "r²SCAN", "program": "our DFT code", "energy_above_hull_meV_per_atom": 133, "magnetic_order": "antiferromagnetic"}, "notes_on_the_results": {"notes": ["Within 1.5 eV of the Fermi level the density of states, per eV and atom and averaged over about 0.1 eV, is highest (1.57) at −1.15 eV. It stays above half of that from −2.83 to −0.38 eV, which reaches beyond those 1.5 eV. Within 1.5 eV of the Fermi level it is lowest (0.25) at +0.70 eV."]}, "run_times": {"this_property": ["Our DFT code, r²SCAN single point with density of states (10 atoms, 432 k-points, 2,645-point k-mesh for the density of states, spin-polarised): 28 s on 16 vCPUs (AMD EPYC)."]}}